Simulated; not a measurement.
{"formula": "TlBa2CuHgO5", "space_group": "I4mm", "property": "band gap", "method": {"name": "HSE06, without phonons or spin–orbit coupling", "program": "dft", "known_error": "In our tests on nine magnetic oxides of copper, HSE06's gap was always wider than the measured one, by 1.4 eV on average."}, "notes": ["Whether the gap is direct is judged in the zone of the magnetic cell, which is twice as large as the crystal's primitive cell and folds its bands.", "Spin–orbit coupling, which is left out, may narrow or close this gap.", "In our tests on 202 insulators with thallium, it took 0.15 eV off the gap in the median, and up to 1.0.", "HSE06 with spin–orbit coupling isn't set up here for magnets.", "The remaining notes are on the crystal's structure and ground state.", "r²SCAN binds monovalent Cu in oxides too weakly against divalent Cu and the metal, by about 0.1 eV for each Cu atom in our test against measurement. So it makes Cu₂O unstable against CuO and Cu, though the real one is stable.", "Without a U, r²SCAN can turn an insulating oxide or halide with moments into a metal.", "r²SCAN can give a metal moments that are too large, or that the real one lacks, and can choose the wrong order."], "caution": "The crystal's structure or ground state is in some doubt; see the notes after the results.", "values": {"band_gap_eV": 0.61, "gap_type": "indirect", "least_direct_gap_eV": 0.8, "band_gap_with_spin_orbit_eV": null, "sizes_of_the_largest_moments_within_atomic_spheres_μB": {"Cu": 0.81, "O": 0.33}}, "structure": {"cell": {"a": 3.933, "c": 22.804}, "sites": [["Tl", "2a", 0, 0, 0], ["Ba", "2a", 0, 0, 0.2192], ["Ba", "2a", 0, 0, 0.3855], ["Cu", "2a", 0, 0, 0.8101], ["Hg", "2a", 0, 0, 0.5937], ["O", "2a", 0, 0, 0.506], ["O", "2a", 0, 0, 0.6801], ["O", "2a", 0, 0, 0.9012], ["O", "4b", 0, 0.5, 0.3004]], "relaxed_in": "r²SCAN", "starting_structure": "a calculated one from the Materials Project"}, "ground_state": {"method": "r²SCAN", "program": "dft", "energy_above_hull_meV_per_atom": 62, "band_gap_eV": 0.0, "band_gap_with_spin_orbit_eV": 0.0, "magnetic_order": "antiferromagnetic"}, "notes_on_the_results": {"notes": ["The structure was relaxed as a metal's, since r²SCAN leaves it no gap.", "The remaining notes are on the crystal's structure and ground state.", "Against the structure on which the magnetic orders were first compared, the lowest one's relaxation strains the crystal by up to 2.3% and shifts atoms by up to 0.12 Å."]}, "run_times": {"this_property": ["HSE06 single point with band energies, 2 runs (20 atoms, 60 k-points, bands at 5 k-points, spin-polarised): 3.0 to 4.5 min each on 16 vCPUs (AMD EPYC).", "PBEsol+U single point, 2 runs (20 atoms, 9 k-points, spin-polarised): 20 to 24 s each on 4 vCPUs (AMD EPYC).", "PBEsol+U search for the lowest filling of the orbitals (20 atoms, 9 k-points, spin-polarised, light settings): 1.7 min on 4 vCPUs (AMD EPYC).", "HSE06 single point with band energies (20 atoms, 60 k-points, bands at 5 k-points, spin-polarised): 7.8 min on 32 vCPUs (AMD EPYC).", "Together these used 6.3 vCPU-hours."]}}